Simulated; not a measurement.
{"formula": "Pd9Si2Sb", "space_group": "P4/mmm", "property": "relaxed structure and formation energy", "method": {"name": "r²SCAN", "program": "dft", "known_error": "On alloys and other crystals with few anions or none in our tests, it missed measured formation enthalpies by 0.05 eV per atom and volumes by 1.5% on average. Its competing phases and elements may have used any of our builds. Put on one zero, their energies agreed within 0.13 meV per atom in nine of ten, but about one magnetic run in fifty ended in another state."}, "notes": ["A learned potential took the relaxation's first steps, and DFT finished it. No distortion of lower symmetry was looked for, except any that an order of spins or orbitals brings, so the crystal may be unstable against one.", "The values with spin–orbit coupling rest on a further run, with no atom moved. All the others leave it out.", "The hull is built from a list of measured and predicted phases of these elements, in the same method. Most of those were relaxed by a learned potential and then loosely by DFT, which in a few left the potential's cell as it was.", "In our tests the cohesive energies of 22 transition metals missed by 0.4 eV per atom on average, and a compound carries its elements' errors in proportion.", "The states at the Fermi level are averaged over about 0.1 eV.", "A label such as Pd1 counts that element's sites, in the structure's order.", "The formation energy is relative to fcc Pd (ferromagnetic in r²SCAN, unlike the real metal; the moments lower that metal by about 10 meV per Pd atom), diamond Si and rhombohedral Sb.", "Our list of phases has no other structure of this formula, so none was compared."], "values": {"formation_energy_eV_per_atom": -0.371, "energy_above_hull_meV_per_atom": 176, "cohesive_energy_eV_per_atom": 4.44, "band_gap_eV": 0.0, "states_at_fermi_level_per_eV_per_atom": 0.31, "unenhanced_sommerfeld_coefficient_mJ_per_K2_per_mol_of_atoms": 0.73, "density_g_per_cm3": 10.57, "volume_Å3_per_atom": 14.86, "magnetic_order": "none", "formation_energy_with_spin_orbit_eV_per_atom": -0.368, "band_gap_with_spin_orbit_eV": 0.0, "states_at_fermi_level_with_spin_orbit_per_eV_per_atom": 0.32, "dimensions_of_bonding": 3, "is_polar": false, "nearest_neighbours_Å": {"Pd–Pd": 2.7, "Pd–Si": 2.7, "Pd–Sb": 2.77}, "neighbours": {"Pd1": "4 Sb at 2.77 Å and 8 Pd at 2.86 Å [cuboctahedron]", "Pd2": "4 Si at 2.70 Å and 8 Pd (4 at 2.72 and 4 at 2.77 Å) [cuboctahedron]", "Pd3": "8 Pd (4 at 2.70 and 4 at 2.72 Å) and 4 Si at 2.77 Å [cuboctahedron]", "Pd4": "8 Pd (2 at 2.70, 4 at 2.77 and 2 at 2.86 Å), 2 Si at 2.72 Å and 2 Sb at 2.86 Å [cuboctahedron]", "Si": "12 Pd (4 at 2.70, 4 at 2.72 and 4 at 2.77 Å) [cuboctahedron]", "Sb": "12 Pd (4 at 2.77 and 8 at 2.86 Å) [cuboctahedron]"}, "shortest_distances_of_other_pairs_Å": {"Si–Si": 3.72, "Sb–Sb": 3.91, "Si–Sb": 3.97}, "lowest_mixture_of_other_formulas": [{"formula": "Pd3Si", "space_group": "Pnma", "share_of_atoms": 0.667, "formation_energy_eV_per_atom": -0.608, "structure_is_from": "the Materials Project"}, {"formula": "Pd20Sb7", "space_group": "R-3", "share_of_atoms": 0.3, "formation_energy_eV_per_atom": -0.439, "structure_is_from": "the Materials Project"}, {"formula": "Pd5Sb", "space_group": "C2/m", "share_of_atoms": 0.033, "formation_energy_eV_per_atom": -0.315, "structure_is_by_analogy": true}], "energy_above_that_mixture_meV_per_atom": 176}, "structure": {"cell": {"a": 3.912, "c": 11.652}, "sites": [["Pd", "1a", 0, 0, 0], ["Pd", "2e", 0, 0.5, 0.5], ["Pd", "2g", 0, 0, 0.3384], ["Pd", "4i", 0, 0.5, 0.1785], ["Si", "2h", 0.5, 0.5, 0.3404], ["Sb", "1c", 0.5, 0.5, 0]], "relaxed_in": "r²SCAN", "before_relaxation": {"source": "a guess, made by putting other elements into a known structure and scaling its cell", "space_group": "P4/mmm", "cell": {"a": 3.911, "c": 11.613}, "sites": [["Pd", "1a", 0, 0, 0], ["Pd", "2e", 0, 0.5, 0.5], ["Pd", "2g", 0, 0, 0.3402], ["Pd", "4i", 0, 0.5, 0.1822], ["Si", "2h", 0.5, 0.5, 0.3411], ["Sb", "1c", 0.5, 0.5, 0]]}}, "notes_on_the_results": {"notes": ["No lower state came from starting with parallel spins."]}, "run_times": {"relaxation_and_ground_state": ["The learned potential PET-MAD, first guess at the structure, which DFT may not use (12 atoms): 12 s on 4 vCPUs (AMD EPYC).", "r²SCAN single point, 5 runs (12 atoms): from 8 s (243 k-points, light settings) to 19 s (486 k-points) on 4 vCPUs, summing to 70 s.", "r²SCAN relaxation (12 atoms, 200 k-points, 6 steps): 8 s on 16 vCPUs (AMD EPYC).", "r²SCAN single point with band energies (12 atoms, 256 k-points, bands at 126 k-points): 14 s on 16 vCPUs (AMD EPYC).", "r²SCAN single point with density of states (12 atoms, 128 k-points, 1,024-point k-mesh for the density of states): 31 s on 4 vCPUs (Intel Xeon).", "r²SCAN+SOC single point with density of states (12 atoms, 128 k-points, 1,024-point k-mesh for the density of states): 30 s on 16 vCPUs (AMD EPYC).", "Together these used 21 vCPU-minutes."]}}